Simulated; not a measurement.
{"formula": "Ra3Ir(CN)3", "space_group": "P6_3/m", "property": "relaxed structure and formation energy", "method": {"name": "r²SCAN", "program": "dft", "known_error": "On compounds other than oxides and halides in our tests, it missed measured formation enthalpies by 0.06 eV per atom and volumes by 1.6% on average."}, "notes": ["A learned potential took the relaxation's first steps, and DFT finished it. No distortion of lower symmetry was looked for, except any that an order of spins or orbitals brings, so the crystal may be unstable against one.", "The values with spin–orbit coupling rest on a further run, with no atom moved. All the others leave it out.", "The hull is built from a list of measured and predicted phases of these elements, in the same method. Most of those were relaxed by a learned potential and then loosely by DFT, which in a few left the potential's cell as it was.", "In our tests the cohesive energies of 22 transition metals missed by 0.4 eV per atom on average, and a compound carries its elements' errors in proportion.", "The formation energy is relative to bcc Ra, fcc Ir, graphite and N₂ molecules.", "Our list of phases has no other structure of this formula, so none was compared.", "Nearly all the compounds of Ra from which the hull is built are copies of like elements' compounds, so a missing competing phase is likelier than usual.", "Radium has no stable isotope, so this crystal is radioactive."], "caution": "Some of these results are doubtful; see the notes after them.", "values": {"formation_energy_eV_per_atom": -0.679, "energy_above_hull_meV_per_atom": 0, "cohesive_energy_eV_per_atom": 5.55, "band_gap_eV": 0.66, "gap_is_direct": false, "least_direct_gap_eV": 1.18, "density_g_per_cm3": 6.8, "volume_Å3_per_atom": 23.17, "magnetic_order": "none", "formation_energy_with_spin_orbit_eV_per_atom": -0.676, "band_gap_with_spin_orbit_eV": 0.68, "least_direct_gap_with_spin_orbit_eV": 1.19, "dimensions_of_bonding": 3, "is_polar": false, "nearest_neighbours_Å": {"C–N": 1.23, "Ir–C": 1.89, "Ra–N": 2.85}, "neighbours": {"Ra": "4 N (1 at 2.85, 2 at 3.04 and 1 at 3.29 Å) and 4 C (2 at 3.07, 1 at 3.10 and 1 at 3.24 Å) [1 more N at 3.56 Å]", "Ir": "3 C at 1.89 Å [IrC₃ trigonal plane]", "C": "1 N at 1.23 Å, 1 Ir at 1.89 Å (N–C–Ir 179°) and 4 Ra (2 at 3.07, 1 at 3.10 and 1 at 3.24 Å)", "N": "1 C at 1.23 Å and 4 Ra (1 at 2.85, 2 at 3.04 and 1 at 3.29 Å)"}, "shortest_distances_of_other_pairs_Å": {"Ra–Ir": 3.66}, "lowest_mixture_of_other_formulas": [{"formula": "RaCN2", "space_group": "Pnma", "share_of_atoms": 0.6, "formation_energy_eV_per_atom": -0.858, "structure_is_by_analogy": true}, {"formula": "RaIr", "space_group": "R-3m", "share_of_atoms": 0.19, "formation_energy_eV_per_atom": -0.188, "structure_is_by_analogy": true}, {"formula": "RaC6", "space_group": "P6_3/mmc", "share_of_atoms": 0.175, "formation_energy_eV_per_atom": -0.095, "structure_is_by_analogy": true}, {"formula": "Ra6Ir", "space_group": "Pnma", "share_of_atoms": 0.035, "formation_energy_eV_per_atom": -0.119, "structure_is_by_analogy": true}], "energy_above_that_mixture_meV_per_atom": -107}, "structure": {"cell": {"a": 9.455, "c": 5.985}, "sites": [["Ra", "6h", 0.3792, 0.0749, 0.25], ["Ir", "2c", "1/3", "2/3", 0.25], ["C", "6h", 0.1511, 0.699, 0.25], ["N", "6h", 0.035, 0.7238, 0.25]], "relaxed_in": "r²SCAN", "before_relaxation": {"source": "a guess, made by putting other elements into another crystal's structure, with its cell estimated from like compounds, by learned potentials and a fit to DFT's volumes", "space_group": "P6_3/m", "cell": {"a": 9.564, "c": 6.036}, "sites": [["Ra", "6h", 0.367, 0.0636, 0.25], ["Ir", "2c", "1/3", "2/3", 0.25], ["C", "6h", 0.1457, 0.6851, 0.25], ["N", "6h", 0.0233, 0.6989, 0.25]]}}, "notes_on_the_results": {"notes": ["With a gap as narrow as this crystal's, r²SCAN can put the wrong valley lowest, as it does in Ge.", "Through its 4 N, Ra shares edges with 4 Ra, and corners with 4 Ra (Ra–N–Ra 136 to 159°). That count leaves out Ir and C.", "The relaxed crystal is itself among the listed phases, one built by analogy with a form of Ba₃IrC₃N₃.", "No moments survive from a start with parallel spins.", "The band gap is indirect, from H to Γ. The least direct gap lies at a point near k = (0, 0, 0.3). Here k is in the reciprocal axes of the conventional cell.", "At its size, the gap in r²SCAN is typically 20 to 40% too narrow, by our tests, and can be under half the real one."]}, "run_times": {"relaxation_and_ground_state": ["The learned potential PET-MAD, first guess at the structure, which DFT may not use (20 atoms): 11 s on 4 vCPUs (Intel Xeon).", "r²SCAN single point, 4 runs (20 atoms): from 36 s (45 k-points) to 91 s (36 k-points, spin-polarised) on 4 vCPUs (Intel Xeon), summing to 4.0 min.", "r²SCAN relaxation (20 atoms, 96 k-points, 8 steps): 93 s on 16 vCPUs (Intel Xeon).", "r²SCAN single point with band energies, 3 runs (20 atoms, 96 k-points): from 16 s (bands at 9 k-points) to 38 s (bands at 55 k-points) on 16 vCPUs (Intel Xeon), summing to 79 s.", "r²SCAN+SOC single point with band energies (20 atoms, 45 k-points, bands at 11 k-points): 2.5 min on 16 vCPUs (Intel Xeon).", "Together these used 1.7 vCPU-hours."]}}